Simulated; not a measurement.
{"formula": "PdCrO2", "space_group": "R-3m", "property": "surface energy and work function", "of": {"face": "(1 0 -1 1)", "termination": "half a plane of Pd, with O at 0.27 Å beneath it as cut"}, "method": {"name": "r²SCAN on a slab", "program": "dft", "known_error": "In our r²SCAN tests on four faces of Fe and Ni, work functions were 0.25 to 1.0 eV too low, and Fe's mean surface energy matched measurement; other magnets' are untested."}, "notes": ["The slab was started in the crystal's magnetic order, and no other was tried at the face.", "The surface stress is rough: in our test on one face of a metal, it went from 0.8 to 1.9 N/m with the mesh and the thickness.", "The moments are sizes, for each element's outermost atoms, however deep those lie. Each is within a sphere whose radius is about 0.4 of its atom's shortest bond, so a change in that bond at the face changes the value by that alone.", "The cut leaves half of one plane on each side, and a face that ends in a whole plane can have very different values.", "The slab's atoms weren't shaken in DFT, so any distortion that orders the orbitals at the face may have been missed. In our tests with a U on six faces whose ions have a choice of orbitals, shaking lowered two surface energies, by 12 and 23%.", "The slab is bare and stoichiometric. A learned potential (PET-OMat) chose its cut and starting positions, from which r²SCAN relaxed it. A reconstruction may have been missed, and no other thickness was tried.", "The remaining notes are on the crystal's structure and ground state.", "Without a U, r²SCAN can turn an insulating oxide or halide with moments into a metal.", "r²SCAN can give a metal moments that are too large, or that the real one lacks, and can choose the wrong order."], "caution": "Some of these results are doubtful; see the notes after them.", "values": {"surface_energy_J_per_m2": 1.98, "work_function_eV": 5.39, "tensile_surface_stress_averaged_over_directions_N_per_m": 1.4, "outer_atoms_move_out_from_slab_middle_A": {"Pd": -0.36}, "moment_within_spheres_of_topmost_atoms_μB": {"Cr": {"least": 1.38, "greatest": 2.23}}, "their_moment_within_spheres_in_the_crystal_μB": {"Cr": 2.34}}, "structure": {"cell": {"a": 2.917, "c": 18.17}, "sites": [["Pd", "3a", 0, 0, 0], ["Cr", "3b", 0, 0, 0.5], ["O", "6c", 0, 0, 0.1106]], "relaxed_in": "r²SCAN", "starting_structure": "a calculated one from the Materials Project", "slab": {"atoms": 80, "thickness_A": 12.6, "surface_cell": {"a": 5.81, "b": 12.23, "gamma": 90.0}}}, "ground_state": {"method": "r²SCAN", "program": "dft", "energy_above_hull_meV_per_atom": 0, "magnetic_order": "antiferromagnetic"}, "notes_on_the_results": {"notes": ["The cut breaks 11.3 Cr–O (1.97 Å), 11.3 Pd–Pd (2.90 to 2.94 Å) and 5.6 Pd–O (2.01 Å) bonds per nm², for the two new faces together.", "In r²SCAN+U (U = 1 eV on Cr) the crystal is a metal. Here it's relaxed and cut without the U, which our slabs keep only for closed shells, or for magnets with a clear gap. The slab's d or f electrons may still have settled in other orbitals than the crystal's, which isn't checked directly.", "Another cut of this face gives 1.93 J/m², as the mean of its two sides.", "The remaining notes are on the crystal's structure and ground state.", "A non-collinear magnetic order, of which none was calculated, is likely to be lower.", "In its magnetic order, a distortion strains the crystal by up to 0.5% and shifts atoms by up to 0.02 Å, which is averaged out in the structure that is given."]}, "run_times": {"this_property": ["The learned potential PET-OMat, first guess at the structure, which DFT may not use (16 atoms): 8 s on 4 vCPUs (AMD EPYC).", "The learned potential PET-OMat, screening and relaxations of candidate slabs, 3 runs (at most 96 atoms): from 59 s (1 face) to 3.4 min (10 faces) on 16 vCPUs (AMD EPYC), summing to 5.8 min.", "r²SCAN relaxation in a fixed cell, 4 runs (spin-polarised, cell with vacuum): from 81 s (32 atoms, 56 k-points, 7 steps) to 12 min (80 atoms, 21 k-points, 8 steps) on 16 vCPUs (AMD EPYC), summing to 23 min.", "r²SCAN single point, 7 runs (spin-polarised): from 49 s (16 atoms, 1,210 k-points) to 11 min (80 atoms, 50 k-points, cell with vacuum) on 16 vCPUs (AMD EPYC), summing to 26 min.", "Together these used 15 vCPU-hours.", "These runs were for 4 cuts of its faces together."]}}